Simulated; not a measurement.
{"formula": "SrAu2Ge2", "space_group": "I4/mmm", "property": "plasma frequency and Fermi velocity", "method": {"name": "r²SCAN", "program": "The DFT code and BoltzTraP2 26.3.1", "known_error": "In our tests on 28 metals, its plasma frequencies missed the measured ones by 13% in the median and were mostly too high, most of all in the magnets Fe and FeSn, at 1.7 and 2.6 times the measured."}, "notes": ["BoltzTraP2 interpolated the bands from 180 irreducible k-points. The sums over the Fermi surface are at 300 K, without spin–orbit coupling. The plasma frequency is Drude's, unscreened. All electrons are taken to have one mean free path λ, which isn't calculated. Correlations that make electrons heavier are left out."], "values": {"plasma_frequency_eV": 5.76, "rms_fermi_velocity_1e5_m_per_s": 9.48, "resistivity_times_mean_free_path_1e-16_ohm_m2": 14.3, "lowest_plasma_frequency_eV": 5.16, "highest_plasma_frequency_eV": 6.8, "resistivity_times_mean_free_path_along_best_axis_1e-16_ohm_m2": 11.2, "resistivity_times_mean_free_path_along_worst_axis_1e-16_ohm_m2": 16.7}, "structure": {"cell": {"a": 4.549, "c": 10.364}, "sites": [["Sr", "2a", 0, 0, 0], ["Au", "4d", 0, 0.5, 0.25], ["Ge", "4e", 0, 0, 0.3789]], "relaxed_in": "r²SCAN", "starting_structure": "a measured one from the Crystallography Open Database"}, "ground_state": {"method": "r²SCAN", "program": "dft", "energy_above_hull_meV_per_atom": 0, "magnetic_order": "none"}, "notes_on_the_results": {"notes": ["The plasma frequency is 5.16 eV in the ab plane and 6.80 along c, with a root mean square of 5.76.", "The resistivity times λ is 16.7 × 10⁻¹⁶ Ω m² in the ab plane and 11.2 along c, with a harmonic mean of 14.3."]}, "run_times": {"this_property": ["r²SCAN single point with band energies, 3 runs (5 atoms, 400 k-points): from 11 s (bands at 84 k-points) to 17 s (bands at 320 k-points) on 4 vCPUs (AMD EPYC), summing to 41 s.", "BoltzTraP2, band interpolation and Boltzmann transport, 2 runs (5 atoms, 3 bands): 8 s (84 irreducible k-points) and 8 s (180 irreducible k-points) on 4 vCPUs (AMD EPYC).", "Together these used 3.8 vCPU-minutes."]}}